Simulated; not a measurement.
{"formula": "Ba3MgGe2", "space_group": "Ibam", "property": "lattice thermal conductivity", "of": {"temperature_K": 300}, "method": {"name": "the phonons' Boltzmann equation with three-phonon, four-phonon and isotope scattering, and wave-like tunnelling between branches, on forces from r²SCAN", "program": "The DFT code, phono3py 4.13 and FourPhonon 1.3, with our own scripts for the force constants", "known_error": "In our test of r²SCAN near 300 K on 44 crystals that are bonded in three dimensions, it lay typically 13% above single crystals' measured values and 50% above polycrystals', and one in ten was off by a factor of 2."}, "notes": ["Ba and Mg are ordered here on sites with like surroundings, over which a real sample may mix them at random. The conductivity is the ordered model's. Scattering by disorder is left out, so the disordered alloy's may be several times lower, above all where it mixes unlike masses.", "The conductivity is a mean over directions, for the perfect lattice as it is at 0 K, whether or not that survives to this temperature.", "The force constants were fitted to the forces in 118 randomly displaced supercells, without the long-range forces of Born charges, for which the crystal's gap in r²SCAN is too narrow.", "The strongest bonds set the cubic forces' share, which says little of a loosely held atom.", "The carriers' medians are weighted by the heat that each mode carries, and that of the free path needn't be the product of the other two. These medians follow whichever modes still carry the heat, so more scattering can raise them.", "Branches are counted from the lowest at each wavevector.", "The phonons' mesh has 810 wavevectors, and a listed mode's share of the heat is that of all its equivalent wavevectors together. The modes nearest Γ also stand for the longer waves that the mesh misses, so their shares, and those of the lowest frequencies, depend on the mesh.", "Tunnelling between branches is in the conductivity, and is left out of the shares of the heat and of the medians.", "An element's sites are numbered in the order in which the structure lists them.", "Wavevectors q are in the reciprocal axes of the conventional cell."], "caution": "The crystal's structure or ground state is in some doubt; see the notes after the results.", "values": {"conductivity_W_per_m_K": 1.2, "conductivity_by_axis_W_per_m_K": {"a": 1.2, "b": 1.1, "c": 1.2}, "isotopically_pure_conductivity_W_per_m_K": 1.2, "conductivity_in_100_nm_grains_W_per_m_K": 0.83, "conductivity_by_axis_within_one_100_nm_grain_W_per_m_K": {"a": 0.8, "b": 0.77, "c": 0.91}, "frequency_below_which_heat_is_carried_in_100_nm_grains_cm-1": {"50%": 34, "90%": 80}, "percent_of_heat_by_the_lowest_three_branches_in_100_nm_grains": 66, "lattice_thermal_diffusivity_mm2_per_s": 1.0, "isochoric_heat_capacity_MJ_per_m3_K": 1.15, "heat_carriers": {"median_free_path_nm": 30, "median_speed_km_per_s": 1.7, "median_lifetime_ps": 17, "percent_of_heat_capacity_that_carries_half_the_heat": 0.7}, "frequency_below_which_heat_is_carried_cm-1": {"50%": 26, "90%": 71}, "percent_of_heat_by_frequency_cm-1": {"0 to 10": 9, "10 to 20": 24, "20 to 30": 24, "30 to 40": 16, "40 to 50": 8, "50 to 60": 5, "60 to 70": 4, "70 to 80": 4, "80 to 90": 2, "90 to 100": 1, "over 100": 4}, "percent_of_heat_by_branch": {"1": 25, "2": 24, "3": 27, "4": 2, "5": 2, "6": 3, "7 to 36": 18}, "modes_that_carry_the_most_heat": [{"branch": 3, "at": "q = (0, 1/5, 0)", "equivalent_wavevectors": 2, "frequency_cm-1": 13, "speed_km_per_s": 3.0, "lifetime_ps": 100, "percent_of_heat": 3.6}, {"branch": 3, "at": "q = (1/9, 0, 0)", "equivalent_wavevectors": 2, "frequency_cm-1": 14, "speed_km_per_s": 2.8, "lifetime_ps": 97, "percent_of_heat": 3.3}, {"branch": 3, "at": "q = (1/9, 1/5, 0)", "equivalent_wavevectors": 4, "frequency_cm-1": 21, "speed_km_per_s": 3.1, "lifetime_ps": 36, "percent_of_heat": 2.5}, {"branch": 3, "at": "q = (1/9, 1/5, 1/9)", "equivalent_wavevectors": 8, "frequency_cm-1": 26, "speed_km_per_s": 3.0, "lifetime_ps": 18, "percent_of_heat": 2.1}, {"branch": 2, "at": "q = (0, 0, 1/9)", "equivalent_wavevectors": 2, "frequency_cm-1": 11, "speed_km_per_s": 2.0, "lifetime_ps": 100, "percent_of_heat": 2.0}, {"branch": 1, "at": "q = (1/9, 1/5, 0)", "equivalent_wavevectors": 4, "frequency_cm-1": 9, "speed_km_per_s": 1.4, "lifetime_ps": 130, "percent_of_heat": 1.9}, {"branch": 1, "at": "q = (1/9, 0, 0)", "equivalent_wavevectors": 2, "frequency_cm-1": 10, "speed_km_per_s": 2.0, "lifetime_ps": 110, "percent_of_heat": 1.9}, {"branch": 2, "at": "q = (0, 1/5, 0)", "equivalent_wavevectors": 2, "frequency_cm-1": 9, "speed_km_per_s": 2.0, "lifetime_ps": 120, "percent_of_heat": 1.8}], "heat_capacity_weighted_anharmonic_linewidth_percent_of_frequency": 2.9, "cubic_forces_at_classical_thermal_displacements_percent_of_harmonic": 21, "four_phonon_percent_of_heat_carrying_phonons_scattering": 8, "tunnelling_percent_of_conductivity": 10}, "structure": {"cell": {"a": 7.838, "b": 15.394, "c": 7.002}, "sites": [["Ba", "4a", 0, 0, 0.25], ["Ba", "8j", 0.1869, 0.3193, 0], ["Mg", "4b", 0.5, 0, 0.25], ["Ge", "8j", 0.2081, 0.6077, 0]], "relaxed_in": "r²SCAN", "starting_structure": "a calculated one from the Alexandria database"}, "ground_state": {"method": "r²SCAN", "program": "dft", "energy_above_hull_meV_per_atom": 74, "magnetic_order": "none"}, "notes_on_the_results": {"notes": ["The conductivity would be 8% higher without four-phonon scattering, and unchanged in the relaxation-time approximation.", "Our own correction for the longest sound waves, which phono3py's mesh samples poorly, gives 12% of the conductivity.", "The grains' walls are taken to scatter every phonon. The conductivity in grains includes 0.11 W/(m K) of tunnelling, which was calculated again with the walls' scattering added to the modes' widths. The values by axis within one grain include tunnelling.", "Tunnelling isn't calculated again for the mean values without four-phonon scattering and with one isotope of each element, but is held at 0.11 W/(m K).", "By the fitted force constants, the lowest optical mode at Γ is 42 cm⁻¹, moving the atoms mostly along b, with 71% of its kinetic energy on Ba (71% on Ba2) and 26% on Ge; and the lowest mode of the waves that double the cell, at q = (1/2, 1/2, 0), is 25 cm⁻¹, with 85% of its kinetic energy on Ba (51% on Ba2 and 34% on Ba1) and 15% on Ge. Under 40 cm⁻¹ the fit can be off by tens of cm⁻¹, and can hide a weak instability. A mode can be low because its atoms are heavy, so these shares needn't show which atom is held most loosely.", "A separate calculation of its harmonic spectrum, by frozen waves, found no imaginary mode at its own wavevectors.", "The remaining notes are on the crystal's structure and ground state.", "In r²SCAN, a gap as narrow as this crystal's is often half the real one, or less."]}, "run_times": {"this_property": ["Drawing of randomly displaced supercells: 2 s on 4 vCPUs (Intel Xeon).", "r²SCAN single point, 122 runs: from 21 s (36 atoms, 18 k-points) to 3.2 min (60 atoms, 40 k-points) on 16 vCPUs, summing to 2.1 h.", "phono3py and FourPhonon, phonon Boltzmann transport with three-phonon scattering and randomly sampled four-phonon processes, after a fit of force constants to given forces (12 atoms, 810 three-phonon q-points): 3.8 min on 16 vCPUs (AMD EPYC).", "Together these used 35 vCPU-hours."]}}